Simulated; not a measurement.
{"formula": "Pd2PtCu2Au2", "space_group": "C2/m", "property": "optical response and colour of a metal", "method": {"name": "r²SCAN", "program": "dft", "known_error": "In our tests on 21 metals, its reflectance near 633 nm missed the measured one by 4 percentage points in the median, but by 19 to 28 in copper, TiN and AuAl₂, and in an earlier test by 38 in VN."}, "notes": ["The spectrum is that of independent particles, without local fields or spin–orbit coupling. The free electrons' damping isn't calculated, but taken as 0.1 eV. The transitions between bands are smeared by 0.1 eV, and their lifetimes, which would smooth peaks and dips, are left out.", "A reflectance is a flat surface's at normal incidence, and the colour is that of its mirror reflection in daylight. They and ε are means over polarisations. The film is free-standing and has that mean ε, and the sunlight is AM1.5G. The sphere is far smaller than the wavelength, and a value for a range is a mean over photon energy.", "r²SCAN puts the filled d bands of Cu and Au too high, so any transitions from them begin too low, in a true metal by some tenths of an eV.", "The lowest plasmon is taken as the first energy at which ε₁ rises through zero with an ε₂ under 2, or under 5 if that zero is sharp."], "values": {"unscreened_plasma_energy_of_free_electrons_eV": 4.25, "least_unscreened_plasma_energy_over_polarisations_eV": 4.14, "polarisation_of_plasmon_and_onset": "none, as they are those of the mean ε", "lowest_plasmon_eV": null, "interband_onset_eV": null, "reflectance_percent": {"450 nm": 57, "550 nm": 62, "633 nm": 66, "650 nm": 67}, "permittivity_at_633_nm": {"ε1": -11, "ε2": 18}, "interband_ε2": {"0.5 eV": 104, "0.75 eV": 57, "1 eV": 54, "1.25 eV": 42, "1.5 eV": 29, "2 eV": 18, "3 eV": 11, "5 eV": 5.3}, "plasmonic_quality_−ε1/ε2_at_633_nm": 0.59, "colour_CIELAB": {"L*": 83, "a*": 1, "b*": 5, "C*": 5}, "sunlight_absorbed_by_an_opaque_piece_percent": 32, "daylight_through_a_10_nm_film_percent": 26, "width_of_hyperbolic_range_eV": 0.0, "absorption_of_a_small_sphere_in_water_um2_per_um3": {"400 to 700 nm": 18, "700 to 1350 nm": 3.6}, "mean_interband_ε2_from_800_to_2500_nm": 53}, "structure": {"cell": {"a": 8.769, "b": 3.84, "c": 6.234, "beta": 98.17}, "sites": [["Pd", "4i", 0.2825, 0, 0.8594], ["Pt", "2a", 0, 0, 0], ["Cu", "4i", 0.4303, 0, 0.2753], ["Au", "4i", 0.139, 0, 0.4275]], "relaxed_in": "r²SCAN", "starting_structure": "a calculated one from the Alexandria database"}, "ground_state": {"method": "r²SCAN", "program": "dft", "energy_above_hull_meV_per_atom": 63, "magnetic_order": "none"}, "notes_on_the_results": {"notes": ["The free electrons' plasma energy is 4.25 eV (4.4 at 27° from c, 4.2 along b and 4.1 at 35° from a). The mean ε₁ first rises through zero at 6.89 eV, but with an ε₂ of 3.8 that is too damped to count as a plasmon. With such a loss a zero counts only if its width is under a fifth of its energy, and this one's width is more than that energy. The mean ε has no plasmon up to 24 eV.", "The mean ε₂ of the transitions between bands is already over 1 at 0.3 eV, the lowest energy that is looked at, so no onset is given.", "At 633 nm, depending on the polarisation, the reflectance runs from 65 to 67%, a contrast of 2 points.", "The absorption of a small sphere of it in water has no strong, clear peak between 0.5 and 5 eV, but rises to 84 μm² per μm³ by 5 eV. The sphere's plasmon needs ε₁ near −3.5 and a small ε₂.", "From 6.77 eV to 7.16 eV, ε₁ is negative for one polarisation and positive for another, and that is the widest of several such stretches. But to count as hyperbolic it has to be larger in size than ε₂ in both, and no such range is 0.05 eV wide. Within that stretch it comes nearest at 6.93 eV, where ε is −0.13 + 3.7i along a and 0.13 + 3.7i perpendicular to the ab plane."]}, "run_times": {"this_property": ["r²SCAN single point with independent-particle optics (7 atoms, 576 k-points, 114 bands, k·p interpolation between the k-points): 3.1 min on 4 vCPUs (AMD EPYC)."]}}